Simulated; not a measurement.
{"formula": "Bi2InGaO6", "space_group": "P2_1/c", "property": "electric field gradients and quadrupole couplings", "method": {"name": "r²SCAN", "program": "dft", "known_error": "In our tests on 74 crystals, 83 quadrupole couplings of various elements lay typically 10% from the measured ones, and within 25% four times in five, though small ones can be far off."}, "notes": ["The gradients are for atoms at rest. Vzz is the tensor's principal value of largest size. A coupling is the size of eQVzz/h, for the isotope's tabulated quadrupole moment Q (Stone, IAEA, INDC(NDS)-0833, 2021, and for Bi arXiv:2503.19488). A site's number counts its element's sites in the structure's order. The gradients are calculated with harder PAW data than usual, which can change the gradients at elements other than Bi by about a tenth.", "Spin–orbit coupling is left out, which can move the gradients at and beside Bi and In. In our tests it moved some heavy elements' by next to nothing, and Bi's in Bi₂Se₃ by over half.", "The remaining notes are on the crystal's structure and ground state.", "With spin–orbit coupling a gap in r²SCAN is usually too narrow, so it needn't be nearer the real one than the gap without."], "caution": "Some of these results are doubtful; see the notes after them.", "structure": {"cell": {"a": 5.47, "b": 5.849, "c": 9.618, "beta": 124.33}, "sites": [["Bi", "4e", 0.2329, 0.0464, 0.7425], ["In", "2a", 0, 0, 0], ["Ga", "2d", 0.5, 0, 0.5], ["O", "4e", 0.147, 0.1778, 0.4576], ["O", "4e", 0.2651, 0.7084, 0.4424], ["O", "4e", 0.3716, 0.0378, 0.2612]], "relaxed_in": "r²SCAN", "starting_structure": "a calculated one from the Alexandria database"}, "values": {"sites": {"Bi": {"Vzz_1e21_V_per_m2": -11.9, "asymmetry": 0.66, "Vzz_axis": "at 35° to its shortest bond (to O)", "isotope": "209Bi", "quadrupole_coupling_size_MHz": 121, "highest_NQR_line_MHz": 19.5}, "In": {"Vzz_1e21_V_per_m2": -3.23, "asymmetry": 0.71, "isotope": "115In", "quadrupole_coupling_size_MHz": 60.2, "highest_NQR_line_MHz": 9.61}, "Ga": {"Vzz_1e21_V_per_m2": 0.99, "asymmetry": 0.8, "isotope": "69Ga", "quadrupole_coupling_size_MHz": 4.08, "highest_NQR_line_MHz": 2.25}, "O1": {"Vzz_1e21_V_per_m2": 3.56, "asymmetry": 0.93, "isotope": "17O", "quadrupole_coupling_size_MHz": 2.2, "highest_NQR_line_MHz": 0.589}, "O2": {"Vzz_1e21_V_per_m2": 4.5, "asymmetry": 0.51, "isotope": "17O", "quadrupole_coupling_size_MHz": 2.79, "highest_NQR_line_MHz": 0.799}, "O3": {"Vzz_1e21_V_per_m2": -4.88, "asymmetry": 0.24, "isotope": "17O", "quadrupole_coupling_size_MHz": 3.02, "highest_NQR_line_MHz": 0.896}}}, "ground_state": {"method": "r²SCAN", "program": "dft", "energy_above_hull_meV_per_atom": 68, "magnetic_order": "none"}, "notes_on_the_results": {"notes": ["By Löwdin's projections, Bi's p orbital along the axis of Vzz holds 0.52 electrons, and the two across it 0.52 each on average. These counts move charge from anions to cations, so they compare only between sites with like neighbours, and to about 0.03 electron. In our tests an imbalance of under 0.2 electron followed the gradient poorly.", "Where the asymmetry is near 1, Vzz's sign and axis say little.", "The remaining notes are on the crystal's structure and ground state.", "Without spin–orbit coupling, a wide gap in r²SCAN of an oxide of Bi is typically within about 10% of the measured edge of absorption."]}, "run_times": {"this_property": ["r²SCAN single point with electric field gradients (20 atoms, 150 k-points, 800 eV cutoff): 24 s on 16 vCPUs (AMD EPYC).", "r²SCAN single point (20 atoms, 150 k-points): 12 s on 16 vCPUs (AMD EPYC).", "Together these used 9.6 vCPU-minutes."]}}